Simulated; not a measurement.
{"formula": "BaMn2FeH8", "space_group": "P-3", "property": "effective masses", "method": {"name": "r²SCAN without spin–orbit coupling or phonons, as the bare bands' conductivity masses, averaged over each edge's carriers at 300 K", "program": "The DFT code and BoltzTraP2 26.3.1", "known_error": "We have no test on magnets or on bands as narrow as its holes', whose masses depend strongly on the functional, and whose real carriers often hop as small polarons."}, "notes": ["A carrier's mass is the harmonic mean over directions.", "The distance to the next band is the least at one k-point, among the states within 0.1 eV of the edge.", "The moments are held in their order, which a real crystal may have lost at 300 K. Another order, even of nearly the same energy, can halve or double a heavy mass.", "The remaining notes are on the crystal's structure and ground state.", "r²SCAN can choose the wrong magnetic order, or give one to a crystal that really has none."], "caution": "Some of these results are doubtful; see the notes after them.", "structure": {"cell": {"a": 4.529, "c": 6.798}, "sites": [["Ba", "1a", 0, 0, 0], ["Mn", "2d", "1/3", "2/3", 0.4019], ["Fe", "1b", 0, 0, 0.5], ["H", "2d", "1/3", "2/3", 0.1267], ["H", "6g", 0.0936, 0.3169, 0.6356]], "relaxed_in": "r²SCAN", "starting_structure": "a calculated one from the Alexandria database"}, "values": {"electron_mass_mₑ": 1.1, "electron_masses_by_direction_mₑ": {"in the ab plane": 1.3, "along c": 0.95}, "electron_density_of_states_mass_mₑ": 2.4, "effective_density_of_conduction_states_at_300_K_per_cm3": 9.4e+19, "conduction_bottom_at": "M", "distance_to_the_next_conduction_band_of_its_spin_eV": 0.63, "hole_mass_mₑ": 10, "hole_masses_by_direction_mₑ": {"in the ab plane": 10, "along c": 10}, "hole_density_of_states_mass_mₑ": 10, "effective_density_of_valence_states_at_300_K_per_cm3": 8.4e+20, "valence_top_at": "Γ", "distance_to_the_next_valence_band_of_its_spin_eV": 0.03}, "ground_state": {"method": "r²SCAN", "program": "dft", "energy_above_hull_meV_per_atom": 0, "magnetic_order": "antiferromagnetic"}, "notes_on_the_results": {"notes": ["The gap of these bands, 1.72 eV, is well under HSE06's, 2.94, but HSE06 can overstate the gaps of such compounds, so either may be the nearer.", "The remaining notes are on the crystal's structure and ground state.", "Without a U, the gap in r²SCAN of a compound with moments on an open d shell can be several times too narrow."]}, "run_times": {"this_property": ["r²SCAN single point with band energies, 5 runs (12 atoms, 384 k-points, spin-polarised): from 19 s (bands at 262 k-points) to 39 s (bands at 320 k-points) on 16 vCPUs (Intel Xeon), summing to 2.2 min.", "BoltzTraP2, band interpolation and Boltzmann transport (12 atoms, 10 bands, 593 irreducible k-points): 17 s on 4 vCPUs (AMD EPYC).", "Together these used 37 vCPU-minutes."]}}